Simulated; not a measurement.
{"formula": "C6H14AgClN2O4", "space_group": "P2_1/m", "property": "spin–orbit splittings at the band edges", "method": {"name": "r²SCAN with spin–orbit coupling", "program": "dft", "known_error": "In our tests on 11 semiconductors with no atom heavier than tellurium, r²SCAN's split-off energies were typically 5% under the measured ones (in Carrier and Wei, arXiv:cond-mat/0403409), while its gaps are usually too narrow, and its spin splittings have had only one test against measurement (Sakano et al., arXiv:1205.3005)."}, "notes": ["The bands, and so the gap, were made self-consistent with spin–orbit coupling, with no atom moved.", "The crystal has an inversion, which with time reversal keeps every level twofold, so no band's spins are split.", "Coordinates of k are in the reciprocal axes of the conventional cell.", "The remaining notes are on the crystal's structure and ground state.", "r²SCAN+rVV10 puts Cu's and Ag's filled d levels too high, so such a compound's gap is typically 0.6 to 1.1 eV too narrow, and can close."], "structure": {"cell": {"a": 6.211, "b": 9.758, "c": 8.314, "beta": 107.01}, "sites": [["Ag", "2a", 0, 0, 0], ["C", "2e", 0.2537, 0.25, 0.2554], ["C", "2e", 0.6882, 0.25, 0.1935], ["C", "4f", 0.3947, 0.1204, 0.2828], ["C", "4f", 0.4544, 0.6205, 0.8316], ["O", "2e", 0.0982, 0.25, 0.8217], ["O", "2e", 0.4313, 0.25, 0.7361], ["O", "4f", 0.1084, 0.1281, 0.5782], ["N", "4f", 0.2416, 0.0002, 0.2455], ["H", "2e", 0.1428, 0.25, 0.3351], ["H", "2e", 0.148, 0.25, 0.1238], ["H", "2e", 0.7882, 0.25, 0.1049], ["H", "2e", 0.8068, 0.25, 0.3202], ["H", "4f", 0.1535, 0.5062, 0.3314], ["H", "4f", 0.3352, 0.5872, 0.2577], ["H", "4f", 0.3464, 0.5297, 0.8078], ["H", "4f", 0.438, 0.1157, 0.038], ["H", "4f", 0.4991, 0.115, 0.4147], ["Cl", "2e", 0.1858, 0.25, 0.678]], "relaxed_in": "r²SCAN+rVV10", "starting_structure": "a measured one from the Crystallography Open Database"}, "values": {"r²SCAN_gap_without_the_coupling_eV": 4.87, "r²SCAN_gap_with_the_coupling_eV": 4.85, "valence_top_at": "near k = (0.33, 0, −0.33)", "conduction_bottom_at": "near k = (0.23, 0, 0.15)", "valence_spin_splitting_meV": 0, "valence_spin_splitting_coefficient_α_eV_Å": 0, "conduction_spin_splitting_meV": 0, "conduction_spin_splitting_coefficient_α_eV_Å": 0}, "ground_state": {"method": "r²SCAN+rVV10", "program": "dft", "energy_above_hull_meV_per_atom": 445, "magnetic_order": "none"}, "notes_on_the_results": {"notes": ["Without the coupling, neither edge is a threefold level that lies clear of the other bands, so no split-off energy is given.", "The remaining notes are on the crystal's structure and ground state.", "Its volume ends 5% smaller than in the measured structure from which it began. The calculation leaves out thermal and zero-point expansion."]}, "run_times": {"this_property": ["r²SCAN single point, 2 runs (56 atoms): 6 s (20 k-points) and 16 s (80 k-points) on 16 vCPUs (AMD EPYC).", "r²SCAN single point with band energies, 2 runs (56 atoms, 20 k-points): 13 s (bands at 33 k-points) and 22 s (bands at 72 k-points) on 16 vCPUs (AMD EPYC).", "r²SCAN+SOC single point with band energies (56 atoms, 20 k-points, with a search for the band edges over many further k-points): 34 s on 16 vCPUs (AMD EPYC).", "Together these used 24 vCPU-minutes."]}}